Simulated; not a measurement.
{"formula": "TlAgSeCl6", "space_group": "P312", "property": "band gap", "method": {"name": "HSE06, without phonons or spin–orbit coupling, but for the values that name the coupling", "program": "our DFT code", "known_error": "In our tests on ten halides of Tl or Pb, HSE06 without spin–orbit coupling missed the measured gap by 0.3 eV on average, either way."}, "notes": ["HSE06's band edges were sought on its k-mesh, at points where the ground state's bands lie at or near their edges, and where its own levels pointed to a narrower gap. So a place that symmetry doesn't fix is usually taken from those bands, and is only rough.", "The change that spin–orbit coupling makes to the gap is from HSE06 made self-consistent with it.", "In our tests on five halides of Tl or Pb, HSE06's gap with the coupling was 0.4 to 1.0 eV narrower than the measured one.", "Coordinates of k are in the reciprocal axes of the conventional cell."], "structure": {"cell": {"a": 6.773, "c": 6.506}, "sites": [["Tl", "1a", 0, 0, 0], ["Ag", "1d", "1/3", "2/3", 0.5], ["Se", "1f", "2/3", "1/3", 0.5], ["Cl", "6l", 0.3842, 0.0333, 0.7164]], "relaxed_in": "r²SCAN+rVV10", "starting_structure": "a calculated one from the Alexandria database"}, "values": {"band_gap_eV": 2.66, "gap_type": "indirect", "valence_top_at": "Γ", "conduction_bottom_at": "near k = (0.11, 0.11, 0.39)", "least_direct_gap_eV": 2.87, "least_direct_gap_at": "K", "band_gap_with_spin_orbit_eV": 2.45, "least_direct_gap_with_spin_orbit_eV": 2.72}, "ground_state": {"method": "r²SCAN+rVV10", "program": "our DFT code", "energy_above_hull_meV_per_atom": 76, "band_gap_eV": 1.81, "band_gap_with_spin_orbit_eV": 1.62, "magnetic_order": "none"}, "repeats": [{"of": "relaxation and ground state", "report": ["VASP relaxed TlAgSeCl₆ again in r²SCAN+rVV10, from our DFT code's structure but with its own starting spins, with VASP's own PAW files and energies of the elements. Our DFT code's values are in brackets.", "It has space group P312, with a = 6.776 Å (6.773 Å), c = 6.505 Å (6.506 Å), and no atom shifted by more than 0.003 Å within the cell.", "Formation energy: −0.661 eV per atom (−0.662).", "Volume: 28.74 Å³ per atom (28.72).", "Gap in HSE06: 2.68 eV (2.66).", "Gap in r²SCAN+rVV10: 1.83 eV (1.81).", "For the gap, VASP ran HSE06 on a coarse k-mesh. Its gap is corrected by the change in our DFT code's from that mesh to the ground state's, which is under 0.01 eV."], "run_times": {"this_calculation": ["The learned potential PET-OMat, finite-difference Hessian to precondition DFT's relaxation, 2 runs (9 atoms): 6 s each on 4 vCPUs (AMD EPYC).", "Our DFT code, HSE06 single point with band energies (9 atoms, 12 k-points, bands at 3 k-points): 19 s on 16 vCPUs (Intel Xeon)."]}}], "run_times": {"this_property": ["Our DFT code, HSE06 single point with band energies, 2 runs (9 atoms): 25 s (3×3×3 k-mesh, bands at 3 k-points) and 47 s (4×4×4 k-mesh, bands at 5 k-points) on 16 vCPUs (Intel Xeon).", "Our DFT code, HSE06+SOC single point with band energies (9 atoms, 3×3×3 k-mesh, bands at 3 k-points): 3.6 min on 16 vCPUs (Intel Xeon).", "Together these used 77 vCPU-minutes."]}}